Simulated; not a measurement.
{"formula": "Ba2SmNbO6", "space_group": "Fm-3m", "property": "band gap", "method": {"name": "HSE06, without phonons or spin–orbit coupling", "program": "our DFT code"}, "notes": ["Real 4f levels can lie within the gap, and absorb light below it.", "The remaining notes are on the crystal's structure and ground state.", "A real form can lie above another if it is made at high pressure or temperature. DFT can also misrank two forms, as r²SCAN puts rutile above anatase, and hcp Co above bcc.", "Sm is calculated as trivalent, with its 4f electrons held in the core, so their moment and levels are left out. Its PAW file is pslibrary's, regenerated with an added f projector that was set by agreement with VASP.", "Sm's empty 4f level may really lie below the conduction band, and narrow the gap."], "structure": {"cell": {"a": 8.566}, "sites": [["Ba", "8c", 0.25, 0.25, 0.25], ["Sm", "4a", 0, 0, 0], ["Nb", "4b", 0.5, 0.5, 0.5], ["O", "24e", 0.2673, 0, 0]], "relaxed_in": "r²SCAN", "starting_structure": "a calculated one from the Materials Project"}, "values": {"band_gap_eV": 4.47, "gap_type": "direct", "valence_top_at": "Γ", "conduction_bottom_at": "Γ", "least_direct_gap_eV": 4.47}, "ground_state": {"method": "r²SCAN", "program": "our DFT code", "energy_above_hull_meV_per_atom": 9, "band_gap_eV": 3.51, "magnetic_order_without_4f_moments": "none"}, "notes_on_the_results": {"notes": ["The remaining notes are on the crystal's structure and ground state.", "The crystal lies 9 meV per atom above another structure of this formula, one built by analogy with a form of Ba₂NdNbO₆, in space group C2/m."], "on_the_method": {"known_error": "In our tests on 35 oxides of early transition metals to which it gave over 4 eV, HSE06's gap was always wider than the measured one, mostly an edge of absorption, by 1.0 eV on average."}}, "run_times": {"this_property": ["Our DFT code, HSE06 single point with band energies (10 atoms, 3×3×3 k-mesh, bands at 3 k-points): 25 s on 16 vCPUs (AMD EPYC)."]}}